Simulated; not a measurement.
{"formula": "Cu2ScGaO4", "space_group": "P-3m1", "property": "Bader charges", "method": {"name": "r²SCAN, with Bader's analysis of the density", "program": "our DFT code", "known_error": "In our tests on over 100 crystals, our DFT code's and VASP's mean charges of an element differed by 0.01 e in the median, and by about 0.3 e at most, in perchlorates, where our DFT code's match a calculation with all the electrons."}, "notes": ["Sites are numbered by element in the order of the structure's list, and are given only where an element's atoms differ by 0.05 e or more.", "A Bader charge is not an oxidation state: in a salt it's usually smaller, and in an alloy it also counts how the atoms share the space.", "Our own script averages the atoms' charges, and gives any maximum of the density on a bond between two like atoms of a non-metal or metalloid to those atoms.", "The remaining notes are on the crystal's structure and ground state.", "r²SCAN binds monovalent Cu in oxides too weakly against divalent Cu and the metal, by about 0.1 eV for each Cu atom in our test against measurement. So it makes Cu₂O unstable against CuO and Cu, though the real one is stable.", "r²SCAN puts Cu's and Ag's filled d levels too high, so such a compound's gap is typically 0.8 to 1.5 eV too narrow, and can close."], "values": {"mean_charges_e": {"Cu": 0.58, "Sc": 2.06, "Ga": 1.98, "O": -1.3}, "charges_of_unlike_sites_e": {"O1": -1.33, "O2": -1.27}, "mean_basin_volumes_Å3": {"Cu": 15.2, "Sc": 8.0, "Ga": 7.5, "O": 12.1}}, "structure": {"cell": {"a": 3.092, "c": 11.411}, "sites": [["Cu", "2d", "1/3", "2/3", 0.2538], ["Sc", "1a", 0, 0, 0], ["Ga", "1b", 0, 0, 0.5], ["O", "2d", "1/3", "2/3", 0.0937], ["O", "2d", "1/3", "2/3", 0.4154]], "relaxed_in": "r²SCAN", "starting_structure": "a calculated one from the Open Quantum Materials Database"}, "ground_state": {"method": "r²SCAN", "program": "our DFT code", "energy_above_hull_meV_per_atom": 38, "magnetic_order": "none"}, "run_times": {"this_property": ["Our DFT code, r²SCAN single point with Bader charges (8 atoms, 576 k-points): 10 s on 4 vCPUs (AMD EPYC)."]}}